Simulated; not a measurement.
{"formula": "RaYCuFeO5", "space_group": "P4mm", "property": "Bader charges", "method": {"name": "r²SCAN+U (U = 3 eV on Cu and 2.5 eV on Fe), with Bader's analysis of the density", "program": "our DFT code", "known_error": "In our tests on over 100 crystals, our DFT code's and VASP's mean charges of an element differed by 0.01 e in the median, and by about 0.3 e at most, in perchlorates, where our DFT code's match a calculation with all the electrons."}, "notes": ["Sites are numbered by element in the order of the structure's list, and are given only where an element's atoms differ by 0.05 e or more.", "A Bader charge is not an oxidation state: in a salt it's usually smaller, and in an alloy it also counts how the atoms share the space.", "Our own script averages the atoms' charges, and gives any maximum of the density on a bond between two like atoms of a non-metal or metalloid to those atoms.", "The values leave out spin–orbit coupling.", "The remaining notes are on the crystal's structure and ground state.", "One compound that might be among its lowest competing phases, Ra₁₄Y₇Cu₂₀O₄₂ (structure by analogy, space group P1, with 83 atoms in its primitive cell), went uncalculated, so the energy above the hull may be too low.", "Nearly all the compounds of Ra from which the hull is built are copies of like elements' compounds, so a missing competing phase is likelier than usual.", "In our tests on ten oxides and oxychlorides of divalent Cu, the gap in r²SCAN with a U missed measured ones by 0.4 eV on average, and was from 1.0 too narrow to 0.4 too wide.", "r²SCAN+U can choose the wrong magnetic order, or give one to a crystal that really has none.", "Where Cu is beyond divalent, the gap and the moments can be false: r²SCAN with a U gave both to LaCuO₃, whose films are paramagnetic metals (Wang et al., arXiv:2504.07369, 2025)."], "values": {"mean_charges_e": {"Ra": 1.61, "Y": 2.25, "Cu": 1.08, "Fe": 1.79, "O": -1.35}, "charges_of_unlike_sites_e": {"O1": -1.35, "O2": -1.31, "O3": -1.38}, "mean_basin_volumes_Å3": {"Ra": 24.8, "Y": 11.9, "Cu": 10.2, "Fe": 8.6, "O": 12.8}}, "structure": {"cell": {"a": 3.884, "c": 7.931}, "sites": [["Ra", "1a", 0, 0, 0], ["Y", "1a", 0, 0, 0.4708], ["Cu", "1b", 0.5, 0.5, 0.266], ["Fe", "1b", 0.5, 0.5, 0.7089], ["O", "1b", 0.5, 0.5, 0.942], ["O", "2c", 0.5, 0, 0.2885], ["O", "2c", 0.5, 0, 0.6433]], "relaxed_in": "r²SCAN+U (U = 3 eV on Cu and 2.5 eV on Fe)", "starting_structure": "a guess, made by putting other elements into another crystal's structure, with its cell estimated from like compounds, by learned potentials and a fit to DFT's volumes"}, "ground_state": {"method": "r²SCAN+U", "program": "our DFT code", "energy_above_hull_meV_per_atom": 0, "magnetic_order": "antiferromagnetic"}, "run_times": {"this_property": ["Our DFT code, r²SCAN+U single point with Bader charges (18 atoms, 147 k-points, spin-polarised): 1.9 min on 4 vCPUs (Intel Xeon)."]}}